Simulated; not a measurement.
{"formula": "BaSr2H6", "space_group": "Immm", "property": "spin–orbit splittings at the band edges", "method": {"name": "r²SCAN with spin–orbit coupling", "program": "dft", "known_error": "In our tests on 11 semiconductors with no atom heavier than tellurium, r²SCAN's split-off energies were typically 5% under the measured ones (in Carrier and Wei, arXiv:cond-mat/0403409), while its gaps are usually too narrow, and its spin splittings have had only one test against measurement (Sakano et al., arXiv:1205.3005)."}, "notes": ["The bands, and so the gap, were made self-consistent with spin–orbit coupling, with no atom moved.", "The crystal has an inversion, which with time reversal keeps every level twofold, so no band's spins are split.", "Coordinates of k are in the reciprocal axes of the conventional cell.", "The remaining notes are on the crystal's structure and ground state.", "The gap in r²SCAN is typically 20 to 30% too narrow, by our tests."], "values": {"r²SCAN_gap_without_the_coupling_eV": 1.37, "r²SCAN_gap_with_the_coupling_eV": 1.37, "valence_top_at": "Γ", "conduction_bottom_at": "zone-boundary point k = (0.5, 0, 0.5)", "valence_spin_splitting_meV": 0, "valence_spin_splitting_coefficient_α_eV_Å": 0, "conduction_spin_splitting_meV": 0, "conduction_spin_splitting_coefficient_α_eV_Å": 0}, "structure": {"cell": {"a": 4.251, "b": 6.04, "c": 12.721}, "sites": [["Ba", "2a", 0, 0, 0], ["Sr", "4i", 0, 0, 0.3315], ["H", "4h", 0, 0.2328, 0.5], ["H", "8l", 0, 0.2584, 0.1727]], "relaxed_in": "r²SCAN", "starting_structure": "a calculated one from the Alexandria database"}, "ground_state": {"method": "r²SCAN", "program": "dft", "energy_above_hull_meV_per_atom": 43, "magnetic_order": "none"}, "notes_on_the_results": {"notes": ["Without the coupling, neither edge is a threefold level that lies clear of the other bands, so no split-off energy is given."]}, "run_times": {"this_property": ["r²SCAN+SOC single point with band energies (9 atoms, 72 k-points, with a search for the band edges over many further k-points): 13 s on 16 vCPUs (Intel Xeon)."]}}